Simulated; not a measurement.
{"formula": "YZrSi2", "space_group": "Amm2", "property": "plasma frequency and Fermi velocity", "method": {"name": "r²SCAN", "program": "The DFT code and BoltzTraP2 26.3.1", "known_error": "In our tests on 28 metals, its plasma frequencies missed the measured ones by 13% in the median and were mostly too high, most of all in the magnets Fe and FeSn, at 1.7 and 2.6 times the measured."}, "notes": ["BoltzTraP2 interpolated the bands from 2907 irreducible k-points. The sums over the Fermi surface are at 300 K, without spin–orbit coupling. The plasma frequency is Drude's, unscreened. All electrons are taken to have one mean free path λ, which isn't calculated. Correlations that make electrons heavier are left out."], "structure": {"cell": {"a": 3.807, "b": 3.994, "c": 10.281}, "sites": [["Y", "2a", 0, 0, 0], ["Zr", "2b", 0.5, 0, 0.2828], ["Si", "2a", 0, 0, 0.7243], ["Si", "2b", 0.5, 0, 0.5699]], "relaxed_in": "r²SCAN", "starting_structure": "a calculated one from the Open Quantum Materials Database"}, "values": {"plasma_frequency_eV": 3.23, "rms_fermi_velocity_1e5_m_per_s": 4.57, "resistivity_times_mean_free_path_1e-16_ohm_m2": 22.0, "lowest_plasma_frequency_eV": 2.32, "highest_plasma_frequency_eV": 4.35, "resistivity_times_mean_free_path_along_best_axis_1e-16_ohm_m2": 12.3, "resistivity_times_mean_free_path_along_worst_axis_1e-16_ohm_m2": 39.0}, "ground_state": {"method": "r²SCAN", "program": "dft", "energy_above_hull_meV_per_atom": 67, "magnetic_order": "none"}, "notes_on_the_results": {"notes": ["The plasma frequency is 4.35 eV along a, 2.65 along c and 2.32 along b, with a root mean square of 3.23. On their own k-mesh, these sums have 0.37 states per eV and atom at the Fermi level.", "The resistivity times λ is 12.3 × 10⁻¹⁶ Ω m² along a, 34.1 along c and 39.0 along b, with a harmonic mean of 22.0."]}, "run_times": {"this_property": ["r²SCAN single point with band energies, 5 runs (4 atoms, 576 k-points): from 11 s (bands at 161 k-points) to 20 s (bands at 320 k-points) on 4 vCPUs, summing to 85 s.", "r²SCAN single point with band energies, 2 runs (4 atoms, 576 k-points): 10 s (bands at 1,060 k-points) and 18 s (bands at 2,907 k-points) on 16 vCPUs (AMD EPYC).", "BoltzTraP2, band interpolation and Boltzmann transport, 4 runs (4 atoms, 3 bands): from 5 s (161 irreducible k-points) to 66 s (2,907 irreducible k-points) on 4 vCPUs (AMD EPYC), summing to 88 s.", "Together these used 19 vCPU-minutes."]}}